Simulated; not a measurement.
{"formula": "CsSrBr2Cl", "space_group": "P4/mbm", "property": "band gap", "method": {"name": "HSE06, without phonons or spin–orbit coupling, but for the values that name the coupling", "program": "dft"}, "notes": ["The change that spin–orbit coupling makes to the gap is from HSE06 made self-consistent with it."], "structure": {"cell": {"a": 8.263, "c": 5.687}, "sites": [["Cs", "2c", 0, 0.5, 0.5], ["Sr", "2a", 0, 0, 0], ["Br", "4g", 0.1968, 0.6968, 0], ["Cl", "2b", 0, 0, 0.5]], "relaxed_in": "r²SCAN+rVV10", "starting_structure": "a calculated one, made by putting other elements into a structure from the Materials Project or the Crystallography Open Database and relaxing it with the learned potential PET-OMat"}, "values": {"band_gap_eV": 5.88, "gap_type": "indirect", "valence_top_at": "Z", "conduction_bottom_at": "Γ", "least_direct_gap_eV": 5.92, "least_direct_gap_at": "Γ", "band_gap_with_spin_orbit_eV": 5.75, "gap_type_with_spin_orbit": "direct", "valence_top_with_spin_orbit_at": "Γ", "least_direct_gap_with_spin_orbit_eV": 5.75}, "ground_state": {"method": "r²SCAN+rVV10", "program": "dft", "energy_above_hull_meV_per_atom": 46, "band_gap_eV": 5.27, "magnetic_order": "none"}, "notes_on_the_results": {"on_the_method": {"known_error": "In our tests on ten ionic halides to which it gave 4 to 6 eV, HSE06 was 1.1 to 2.6 eV narrower than the measured band gap."}}, "run_times": {"this_property": ["HSE06 single point (10 atoms, 16 k-points): 17 s on 16 vCPUs (Intel Xeon).", "r²SCAN+SOC single point with band energies (10 atoms, 16 k-points, with a search for the band edges over many further k-points): 7 s on 16 vCPUs (Intel Xeon).", "HSE06 single point with band energies (10 atoms, 8 k-points, bands at 2 k-points): 8 s on 16 vCPUs (Intel Xeon).", "HSE06+SOC single point (10 atoms, 8 k-points): 22 s on 16 vCPUs (AMD EPYC).", "r²SCAN single point, 2 runs (10 atoms): 8 s (24 k-points) and 16 s (175 k-points) on 4 vCPUs.", "r²SCAN single point with band energies, 2 runs (10 atoms, 24 k-points): 10 s (bands at 6 k-points) and 14 s (bands at 25 k-points) on 4 vCPUs.", "Together these used 18 vCPU-minutes."]}}